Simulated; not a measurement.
{"molecule": "NiCl", "what": "The cross section and rate for the ionisation of nickel monochloride by electrons, with its polarisability, in the gas", "formula": "ClNi", "about": "Each species is calculated as one molecule in vacuum, in its lowest form found. Molecules are chosen to fill series, and some have never been made.", "series": ["The ions of MCl, in the gas", "The ions of NiX, in the gas"], "method": {"structure": "The lowest form found of the neutral, a doublet, from starts that the learned potential OrbMol-v2 proposed. It was relaxed in ωB97X-D3(BJ), in PySCF.", "cross_section": "The binary-encounter-Bethe (BEB) model of Kim and Rudd (Phys. Rev. A 50, 3954), a formula with no fitted constant, on the binding and kinetic energies of Hartree–Fock orbitals from PySCF 2.15.1. Those are in def2-TZVP. The level with the largest share (28%) of the orbital that ωB97X-D3(BJ)'s ion lacks is moved to ωB97M-V's vertical ionisation energy, as is any that lies above that, and the others keep Hartree–Fock's energies, which are often too deep. The rates depend strongly on those levels, so they're rougher than the peak. It's the total over all the ions that a collision gives, but leaves out excitation followed by autoionisation. Orbitals of like energies are listed together. Atoms beyond Ne have that basis uncontracted, and SBKJC core potentials, after Huo and Kim (Chem. Phys. Lett. 319, 576). Ionisation from those cores is left out.", "on_G₀W₀'s_levels": "The same sum, on ωB97X-D3(BJ)'s orbitals in that basis, with their binding energies from PySCF's G₀W₀ (density-fitted, by analytic continuation), and with no level moved. Each estimates a band of the photoelectron spectrum, without spin–orbit coupling, though beyond about 20 eV a real band often breaks up into satellites. Levels that DFT puts deeper than 40 eV only keep DFT's energies, and are marked so. A level's make-up is Löwdin's, in the free atoms' orbitals. Each spin has levels of its own, which only roughly stand for the ion's multiplets.", "dipole_and_polarisability": "ωB97M-V without its VV10 term, in PySCF, with all electrons in x2c-TZVPPall and diffuse functions. The polarisability is the electronic part alone, from the dipole in small static fields."}, "checks_against_measurements": ["On 1 measured peak cross section of a transition metal's compound, BEB on Hartree–Fock's levels is off by 0.30 Å² (2.0%), but that is too few to judge. BEB on G₀W₀'s levels is off by 9.7%.", "The rates, and the cross sections away from the peak, aren't checked.", "On 23 measured first photoelectron bands of transition metals' compounds (mostly closed shells), G₀W₀ is off by a mean of 0.25 eV (2.6%) and at most 0.7 eV, which passes the limit of 5% that was set beforehand. Their deeper levels aren't checked.", "On 16 measured polarisabilities (of hydrides, halides, three metallocenes and OsO4), ωB97M-V is off by a mean of 0.31 Å³ (3.6%), which passes the limit of 6% that was set beforehand, as do its trends. It had no case like this one, so this counts as unchecked."], "doubts": ["Some of these results are doubtful; see the notes after them."], "vertical_ionisation_energy_eV": {"ωB97M-V": 9.26, "PBE0-D3(BJ)": 9.09, "r²SCAN-D4": 8.88, "B2GP-PLYP-D3(BJ)": 8.75, "CCSD(T)": 9.24}, "Hartree–Fock_orbitals_[binding_eV,kinetic_eV,electrons]": [[10.2, 48.6, 2], [10.3, 39.9, 2], [11.0, 44.0, 1], [11.8, 25.0, 1], [11.8, 221.4, 2, "moved to the ionisation energy"], [13.2, 226.5, 2], [13.6, 199.5, 2], [14.4, 213.0, 2], [15.8, 208.7, 1], [26.9, 15.7, 2], [82.3, 124.3, 1], [84.1, 124.8, 2], [86.2, 125.0, 2], [88.6, 126.1, 1], [129.5, 65.7, 1], [132.4, 66.0, 1]], "BEB_cross_section_Å²": {"10 eV": 0.0247, "12 eV": 0.501, "15 eV": 1.55, "20 eV": 3.11, "30 eV": 5.04, "50 eV": 6.69, "70 eV": 7.12, "100 eV": 7.09, "200 eV": 6.07, "500 eV": 3.95, "1000 eV": 2.53}, "its_peak": {"eV": 80, "Å²": 7.16}, "BEB_rate_coefficient_for_Maxwellian_electrons_m³_per_s": {"kT = 2 eV": {"with_the_methods'_highest_and_lowest_ionisation_energies": [2.7e-16]}, "kT = 3 eV": {"with_the_methods'_highest_and_lowest_ionisation_energies": [2e-15]}, "kT = 5 eV": {"with_the_methods'_highest_and_lowest_ionisation_energies": [1.2e-14]}}, "on_G₀W₀'s_levels": {"G₀W₀_levels_[binding_eV,kinetic_eV,electrons,make-up]": [[8.9, 165.4, 2, "67% Ni 3d, 26% Cl 3p"], [9.7, 113.1, 1, "60% Cl 3p, 39% Ni 3d"], [9.7, 124.9, 1, "48% Cl 3p, 46% Ni 3d"], [9.8, 182.9, 2, "76% Ni 3d"], [10.2, 100.2, 1, "55% Cl 3p, 34% Ni 3d"], [10.6, 201.1, 2, "86% Ni 3d"], [10.7, 52.7, 1, "81% Cl 3p"], [11.2, 128.6, 1, "55% Ni 3d, 44% Cl 3p"], [11.5, 163.2, 1, "71% Ni 3d, 29% Cl 3p"], [12.1, 82.0, 1, "64% Cl 3p, 31% Ni 3d"], [12.2, 136.9, 1, "57% Ni 3d, 40% Cl 3p"], [12.5, 179.8, 1, "76% Ni 3d, 23% Cl 3p"], [23.2, 16.0, 2, "94% Cl 3s"], [73.0, 124.8, 5, "100% Ni 3p", "DFT's"], [75.5, 125.7, 1, "100% Ni 3p", "DFT's"], [114.3, 65.8, 2, "100% Ni 3s", "DFT's"]], "BEB_cross_section_Å²": {"10 eV": 0.0707, "12 eV": 0.523, "15 eV": 1.47, "20 eV": 2.8, "30 eV": 4.64, "50 eV": 6.42, "70 eV": 7.05, "100 eV": 7.28, "200 eV": 6.57, "500 eV": 4.43, "1000 eV": 2.87}, "its_peak": {"eV": 100, "Å²": 7.28}, "BEB_rate_coefficient_for_Maxwellian_electrons_m³_per_s": {"kT = 2 eV": 2.6e-16, "kT = 10 eV": 5e-14}}, "in_ωB97M-V": {"dipole_moment_D": 5.12, "mean_polarisability_Å³": 6.28}, "atoms_in_ωB97X-D3(BJ)_Å": "Ni 0.000 0.000 0.000; Cl -1.125 -1.745 -0.299", "notes_on_the_results": {"doubts": ["Hartree–Fock's electronic state is only partly like DFT's, so the sum on its levels is rougher than usual.", "In the reference determinant of B2GP-PLYP-D3(BJ), NiCl is a mixture of spins (⟨S²⟩ is 1.59, against 0.75 for a pure doublet), which makes B2GP-PLYP-D3(BJ) less sure.", "In ωB97M-V and B2GP-PLYP-D3(BJ), NiCl slid away from the electronic state that it started in.", "In r²SCAN-D4, NiCl⁺ at the neutral's structure slid away from the electronic state that it started in.", "The lowest state of NiCl⁺ at the neutral's structure differs from the neutral's by more than one electron's orbital, so a spectrum's first strong band may be another's."]}, "run_times": ["ωB97X-D3(BJ) relaxations of a neutral species, with its vibrations, and its single points in four functionals and with spin–orbit coupling, and its ions at that structure, its Hartree–Fock orbitals and its dipole in small fields, in PySCF (2 atoms): 381 s on 4 vCPUs (AMD EPYC).", "ωB97X-D3(BJ) single points of a neutral and its cation, with the neutral's Hartree–Fock orbitals and G0W0 levels, in PySCF (2 atoms): 58 s on 4 vCPUs (AMD EPYC)."]}